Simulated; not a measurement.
{"formula": "CoNiGe", "space_group": "P6_3/mmc", "property": "altermagnetism and spin splitting", "method": {"name": "r²SCAN", "program": "dft", "known_error": "Its classing of a given order agreed with a second analysis for all 137 antiferromagnets in our tests, so it is as sure as the calculated order and structure."}, "notes": ["The remaining notes are on the crystal's structure and ground state.", "r²SCAN puts the magnetic metals Cr, Fe and Co too low in energy beside many of their compounds, so one that has been made can seem unstable, most of all where that element is among its competing phases.", "r²SCAN can give a metal moments that are too large, or that the real one lacks, and can choose the wrong order."], "caution": "The crystal's structure or ground state is in some doubt; see the notes after the results.", "structure": {"cell": {"a": 4.021, "c": 4.985}, "sites": [["Co", "2a", 0, 0, 0], ["Ni", "2c", "1/3", "2/3", 0.25], ["Ge", "2d", "1/3", "2/3", 0.75]], "relaxed_in": "r²SCAN", "starting_structure": "a calculated one from the Materials Project"}, "values": {"is_altermagnet": false, "largest_spin_moment_within_a_sphere_μB": 1.56, "best_other_order_less_best_altermagnet_meV_per_magnetic_atom": -205}, "ground_state": {"method": "r²SCAN", "program": "dft", "energy_above_hull_meV_per_atom": 44, "magnetic_order": "antiferromagnetic"}, "notes_on_the_results": {"notes": ["In the calculated order, spins are parallel out to 2.49 Å, and opposed in 2/3 of the Co–Co pairs at 4.02 Å and in 2/3 at 4.73 Å. The real crystal's pattern can be another.", "It isn't an altermagnet, since a translation takes one spin's atoms to the other's, which makes the two spins' bands the same at every k-point. Of the orders that were searched, the best altermagnet lies 205 meV per Co higher. That compares the best order of each sort on the structure and k-points of the search's rougher runs, and so leaves out what each gains by relaxing.", "The remaining notes are on the crystal's structure and ground state.", "In its magnetic order, a distortion strains the crystal by up to 0.7% and shifts atoms by up to 0.07 Å, which is averaged out in the structure that is given."]}}